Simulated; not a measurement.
{"formula": "NiV2O6", "space_group": "C2/m", "property": "band gap", "method": {"name": "HSE06, without phonons or spin–orbit coupling", "program": "dft", "known_error": "In our tests on 44 magnetic insulators of 3d metals, HSE06 missed the measured gap, mostly an edge of absorption, by 0.7 eV on average, and was usually too wide."}, "notes": ["Whether the gap is direct is judged in the zone of the magnetic cell, which is twice as large as the crystal's primitive cell and folds its bands.", "Excitations within a partly filled d shell can absorb light far below this gap.", "The remaining notes are on the crystal's structure and ground state.", "r²SCAN+U can choose the wrong magnetic order, or give one to a crystal that really has none."], "caution": "The crystal's structure or ground state is in some doubt; see the notes after the results.", "values": {"band_gap_eV": 3.67, "gap_type": "indirect", "least_direct_gap_eV": 3.71, "sizes_of_the_largest_moments_within_atomic_spheres_μB": {"Ni": 1.71}}, "structure": {"cell": {"a": 9.295, "b": 3.416, "c": 6.719, "beta": 111.31}, "sites": [["Ni", "2a", 0, 0, 0], ["V", "4i", 0.1959, 0, 0.663], ["O", "4i", 0.0415, 0, 0.7319], ["O", "4i", 0.31, 0, 0.437], ["O", "4i", 0.351, 0, 0.8896]], "relaxed_in": "r²SCAN+U (U = 2.4 eV on Ni and 1 eV on V)", "starting_structure": "a calculated one from the Open Quantum Materials Database"}, "ground_state": {"method": "r²SCAN+U", "program": "dft", "energy_above_hull_meV_per_atom": 11, "band_gap_eV": 2.63, "magnetic_order": "antiferromagnetic", "kind_of_order_is_decided_in_this_method": false}, "notes_on_the_results": {"notes": ["The remaining notes are on the crystal's structure and ground state.", "Another structure of this formula, a measured one (COD 2002496) in space group P-1, lies 11 meV per atom below the crystal.", "The magnetic order is undecided, since the lowest states are too close to rank with confidence.", "The gap depends on the order: in r²SCAN+U and on the same k-points, another state, with a net moment of 2.0 μB per formula unit, has a gap that is 0.14 eV narrower."]}, "run_times": {"this_property": ["HSE06 single point with band energies (18 atoms, 54 k-points, bands at 8 k-points, spin-polarised): 58 s on 16 vCPUs (AMD EPYC)."]}}